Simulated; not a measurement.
{"subject": "Diffusion of one Pd adatom on two layers of pseudomorphic Pd on Ru(0001)", "series": ["Adatoms on two layers of pseudomorphic Pd on Ru(0001), in which the adatom changes", "Pd adatoms on Ru(0001), with a pseudomorphic cap beneath them, in which the cap changes"], "substrate": "The cell has Pd₃₂Ru₄₈ and one adatom, in 10.79 × 10.79 Å at 60°, and is 24.0 Å high. It was cut from the hcp crystal (a = 2.697 Å in r²SCAN+rVV10, and r²SCAN+rVV10's c/a of 1.577), with close-packed rows along x, and its lowest 32 atoms are held. The added element's arrangement is a chosen model, begun on the sites that continue the metal's own stacking, and wasn't compared with others, such as mixed, clustered or misfitted ones. The clean slab was relaxed in each semilocal method, also from one random shake, which found nothing lower by over 0.02 eV. No other reconstruction was tried, whatever the real face does.", "method": {"r²SCAN+rVV10": "Plane-wave PAW in the DFT code, with a cutoff of 450 eV (the middle of a smooth one), 3 × 3 k-points centred on Γ, Gaussian smearing of 0.15 eV extrapolated to zero, and a dipole correction. Spin is collinear, with a free moment. Each site and saddle is converged to 0.03 eV/Å on DFT's own forces, and each saddle's DFT curvature along its path is negative or nearly zero, unless a doubt says otherwise. Forces had an SCF tolerance of 1e-6 eV an atom, which is looser than the default. Each energy had the default, and the program's search for lower electronic states.", "PBEsol": "Converged in the same way at its own lattice constant (-0.2%), with a cutoff of 420 eV. Its points began at r²SCAN+rVV10's, and it had no search of its own for other sites or paths.", "RPBE": "Converged in the same way at its own lattice constant (+1.4%), with a cutoff of 420 eV. Its points began at r²SCAN+rVV10's, and it had no search of its own for other sites or paths.", "search": "The learned potential PET-MAD-S v1.6.0, corrected to this case's 9 r²SCAN+rVV10 points, proposed the structures. From 6 unlike places it found 2 sites and traced 2 paths between sites, and 4 exchanges with one surface atom, of which DFT followed the lowest if it came within about 0.6 eV of the hops. Every energy here is DFT's, but which sites a saddle joins, and the stability of each point in other directions, rest on that corrected potential. An exchange that DFT didn't follow can still end far below the adatom's lowest site.", "left_out": "The energies have no zero-point or thermal part, and no spin–orbit coupling. The cell is neutral, and the surface has no defects but those named."}, "known_errors": ["No measurement on a strained, capped, alloyed or partly covered metal was compared. Against 87 measured barriers on flat faces, mostly of metals, r²SCAN+rVV10's median error is 26% (0.08 eV), more often too high than too low, which misses our mark of 20%. Between cases that share an adatom or a substrate and differ by over 0.1 eV, it has the right order in 169 of 186 pairs, with a mean error of 47% of the mean difference. The measurements have errors too, and those of different laboratories sometimes differ severalfold. On the 67 that all three have, the median errors are 25% in r²SCAN+rVV10, 26% in PBEsol and 19% in RPBE.", "Against 26 measured adsorption energies of metal atoms, nearly all on metals, r²SCAN+rVV10's median error is 26% (0.53 eV; always guessing the measured median gives 15%), and it binds too strongly in 21. That misses our mark of 10%.", "A harder search from other starts, begun on another potential, was made for 24 random cases of this sort. It changed none of 31 barriers by over 0.03 eV, and 2 more had a value in only one of the searches. Rearranged structures are only met by chance, and it met one over 0.1 eV below the usual search's lowest in 1 of those cases. In one its lowest site was 1.6 eV (20%) higher.", "In 15 random cases on flat metals, two more layers with a finer k-mesh and more vacuum changed barriers by a mean of 0.01 eV (2% of their mean size) and at most 0.03 eV, and adsorption energies by a mean of 0.04 eV (1% or less of their mean size) and at most 0.14 eV. In 1 case the larger cell gave no barrier. In one more the two cells' lowest sites were unlike structures, 2.8 eV apart.", "In 11 random cases on flat metals, a wider cell changed barriers by a mean of 0.01 eV (3% of their mean size) and at most 0.07 eV, and adsorption energies by a mean of 0.04 eV (1% of their mean size) and at most 0.11 eV. In one more the two cells' lowest sites were unlike structures, 1.1 eV apart."], "meanings": "An adsorption energy is from the clean slab and the free atom, and is negative where the atom binds. A barrier for hopping is the highest saddle on the lowest route that was found from the adatom's lowest site to a copy of it, less that site's energy. A structure counts as rearranged, and not as a site, if an atom of the slab has left its place, or if the adatom lies over 2 Å below where it would touch the slab from above (by covalent radii).", "energies_eV": {"barrier for hopping, in the easiest direction": {"r²SCAN+rVV10": 0.111, "PBEsol": 0.114, "RPBE": 0.091}, "adsorption energy": {"r²SCAN+rVV10": -3.205, "PBEsol": -3.152, "RPBE": -2.158}}, "agreement_between_methods": ["The barrier for hopping spans 0.023 eV among these 3 methods, or 22% of their mean size.", "The adsorption energy spans 1.047 eV among these 3 methods, or 37% of their mean size.", "They agree on the sign of each energy that more than one of them gives."], "rates_per_second": {"about": "At 25, 100, 250 and 400 °C, for crossing one copy of that saddle from the site that its barrier counts from, by transition-state theory with no tunnelling or recrossing. Every method takes r²SCAN+rVV10's prefactors, which treat the adatom alone, on a held slab, as a quantum harmonic oscillator. The prefactors haven't been checked against measurements, and an error of 0.1 eV in a barrier changes a rate 49-fold at 25 °C and 5.6-fold at 400 °C.", "hopping, in the easiest direction": {"prefactor": "1.7e12, 1.7e12, 1.7e12, 1.7e12 (from vibrations of 2.2, 2.2 and 4.9 THz at the site, and 2.9 and 4.9 THz across the saddle)", "note": "The barrier is under 3 kT from 100 °C in RPBE, and from 250 °C in r²SCAN+rVV10 and PBEsol. The motion is then no longer by separate hops, and the rate is only a scale.", "r²SCAN+rVV10": "2.3e10, 5.5e10, 1.5e11, 2.5e11", "PBEsol": "2.0e10, 5.0e10, 1.4e11, 2.4e11", "RPBE": "5.0e10, 1.0e11, 2.3e11, 3.6e11", "fastest_over_slowest": "2.4, 2, 1.7, 1.5"}}, "routes_in_r²SCAN+rVV10": {"barrier for hopping, in the easiest direction": "Routes of this height span the whole plane. On the corrected potential one of them has 2 moves, of 1.6 and 1.6 Å, and advances by (1.4, 2.3) Å."}, "sites_and_saddles_in_r²SCAN+rVV10": {"lowest site": {"place": "an fcc hollow (above no atom of the second layer)", "nearest_neighbours_A": "3 Pd at 2.58", "height_over_the_clean_slab's_outermost_atom_A": 2.0, "most_displaced_atom_of_the_slab": "Pd, by 0.05 Å", "adatom's_Bader_charge_e": 0.06, "adatom's_Hirshfeld_moment_muB": 0.21, "cell's_moment_muB": 1.01, "change_in_the_work_function_eV": -0.41, "atoms_around_the_adatom_A": "Pd 0.00 0.00 0.00; Pd -1.38 -0.80 -2.02; Pd 1.38 -0.80 -2.02; Pd 0.00 1.60 -2.02; Pd 0.00 -3.11 -1.97; Pd -2.69 1.56 -1.97; Pd 2.69 1.56 -1.97"}, "saddle of the hop": {"energy_over_the_lowest_site_eV": 0.111, "place": "a bridge", "nearest_neighbours_A": "2 Pd at 2.52, 1 Pd at 2.94", "height_over_the_clean_slab's_outermost_atom_A": 2.0, "most_displaced_atom_of_the_slab": "Pd, by 0.11 Å", "adatom's_Bader_charge_e": 0.06, "adatom's_Hirshfeld_moment_muB": 0.17, "cell's_moment_muB": 0.79, "change_in_the_work_function_eV": -0.39, "adatom's_rough_share_of_the_motion_along_the_path": 0.97, "atoms_around_the_adatom_A": "Pd 0.00 0.00 0.00; Pd -1.42 0.06 -2.08; Pd 1.42 0.06 -2.08; Pd 0.00 -2.23 -1.92; Pd 0.00 2.36 -1.93; Pd -2.71 -2.28 -1.98; Pd 2.71 -2.28 -1.98; Pd 2.71 2.40 -1.98; Pd -2.71 2.41 -1.98"}, "other site 1": {"energy_over_the_lowest_site_eV": 0.036, "place": "an hcp hollow (above an atom of the second layer)", "nearest_neighbours_A": "3 Pd at 2.58", "height_over_the_clean_slab's_outermost_atom_A": 2.01, "most_displaced_atom_of_the_slab": "Pd, by 0.04 Å", "adatom's_Bader_charge_e": 0.07, "adatom's_Hirshfeld_moment_muB": 0.29, "cell's_moment_muB": 1.33, "change_in_the_work_function_eV": -0.41, "atoms_around_the_adatom_A": "Pd 0.00 0.00 0.00; Pd -1.38 0.79 -2.04; Pd 0.00 -1.59 -2.04; Pd 1.38 0.79 -2.04; Pd 0.00 3.11 -1.99; Pd 2.70 -1.56 -1.99; Pd -2.70 -1.56 -1.99"}}, "clean_surface": {"work_function_eV": {"r²SCAN+rVV10": 5.35, "PBEsol": 5.39, "RPBE": 5.09}, "top_layer's_d_band_centre_from_the_Fermi_level_eV": {"r²SCAN+rVV10": {"Pd": -1.93}}}, "free_atom": {"moment_muB": {"r²SCAN+rVV10": 0.0, "PBEsol": 0.0, "RPBE": 0.0}}, "run_times": ["r²SCAN+rVV10 relaxation of a bulk metal in the DFT code (2 atoms): 12 s on 8 vCPUs (AMD EPYC).", "r²SCAN+rVV10 relaxation of a clean slab (80 atoms): 532 s on 16 vCPUs (AMD EPYC).", "search for sites and paths on the learned potential PET-MAD-S v1.6.0 (81 atoms): 184 s on 8 vCPUs (Intel Xeon).", "r²SCAN+rVV10 single points that steer the search in the DFT code, 3 runs (81 atoms): 298 to 620 s each on 16 vCPUs (Intel Xeon, Intel Xeon 6975P-C).", "search for sites and paths on the learned potential PET-MAD-S v1.6.0, corrected to the DFT points so far, 2 runs (81 atoms): 164 to 289 s each on 8 vCPUs (AMD EPYC, Intel Xeon).", "r²SCAN+rVV10 points that settle a minimum, and its search for lower states, in the DFT code, 2 runs (81 atoms): 957 to 1,217 s each on 16 vCPUs (Intel Xeon, Intel Xeon 6975P-C).", "r²SCAN+rVV10 points that settle a saddle, and its search for lower states, in the DFT code (81 atoms): 804 s on 16 vCPUs (AMD EPYC).", "r²SCAN+rVV10 single point of a clean slab, with the search for lower states, in the DFT code (80 atoms): 730 s on 16 vCPUs (AMD EPYC).", "r²SCAN+rVV10 states of a free atom in the DFT code (1 atoms): 108 s on 8 vCPUs (AMD EPYC).", "r²SCAN+rVV10 single points for the adatom's vibrations in the DFT code, 2 runs (81 atoms): 943 to 1,359 s each on 16 vCPUs (Intel Xeon, Intel Xeon 6975P-C).", "PBEsol relaxation of a bulk metal in the DFT code (2 atoms): 8 s on 8 vCPUs (AMD EPYC).", "PBEsol relaxation of a clean slab, 2 runs (80 atoms): 20 to 292 s each on 16 vCPUs (AMD EPYC).", "PBEsol single point of a clean slab, with the search for lower states, in the DFT code (80 atoms): 504 s on 16 vCPUs (AMD EPYC).", "PBEsol states of a free atom in the DFT code (1 atoms): 14 s on 8 vCPUs (AMD EPYC).", "PBEsol points that settle a minimum, and its search for lower states, in the DFT code, 2 runs (81 atoms): 458 to 651 s each on 16 vCPUs (AMD EPYC, AMD EPYC 9755).", "PBEsol points that settle a saddle, and its search for lower states, in the DFT code (81 atoms): 509 s on 16 vCPUs (AMD EPYC).", "RPBE relaxation of a bulk metal in the DFT code (2 atoms): 8 s on 8 vCPUs (AMD EPYC).", "RPBE relaxation of a clean slab, 2 runs (80 atoms): 31 to 265 s each on 16 vCPUs (AMD EPYC).", "RPBE single point of a clean slab, with the search for lower states, in the DFT code (80 atoms): 757 s on 16 vCPUs (Intel Xeon).", "RPBE states of a free atom in the DFT code (1 atoms): 18 s on 8 vCPUs (AMD EPYC).", "RPBE points that settle a minimum, and its search for lower states, in the DFT code, 2 runs (81 atoms): 900 to 1,266 s each on 16 vCPUs (Intel Xeon).", "RPBE points that settle a saddle, and its search for lower states, in the DFT code (81 atoms): 1,031 s on 16 vCPUs (AMD EPYC 9755)."]}